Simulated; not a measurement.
{"formula": "SrSb2F12", "space_group": "C2", "property": "Mössbauer parameters", "of": {"nucleus": "121Sb"}, "method": {"name": "r²SCAN+rVV10", "program": "dft", "known_error": "In our tests its isomer shifts missed 16 measured ones by 0.5 mm/s on average, and its quadrupole couplings missed 83 measured ones of various elements, three of them Sb's, by 10% in the median."}, "notes": ["The parameters are for atoms at rest. Velocities are for the γ ray of 37.13 keV. The coupling is eQVzz, for the ground level's tabulated quadrupole moment Q of −543 mb (Stone, IAEA, INDC(NDS)-0833, 2021).", "The isomer shift is against InSb, from the density at the nucleus by a straight line that is fitted to the measured shifts of 16 sites. In our tests that line put InSb itself at +0.47 mm/s, and not at zero. How well it ranks similar crystals hasn't been tested.", "Spin–orbit coupling is left out, which can move the gradients at and beside Sb. In our tests it moved some heavy elements' by next to nothing, and Bi's in Bi₂Se₃ by over half.", "The remaining notes are on the crystal's structure and ground state.", "The gap of a halide in r²SCAN+rVV10 is typically 25 to 35% too narrow, by our tests."], "caution": "The crystal's structure or ground state is in some doubt; see the notes after the results.", "values": {"sites": {"Sb": {"isomer_shift_mm_per_s": 9.8, "quadrupole_coupling_mm_per_s": -2.23, "Vzz_1e21_V_per_m2": 5.08, "asymmetry": 0.25, "Vzz_axis": "at 63° to its shortest bond (to F)"}}}, "structure": {"cell": {"a": 5.233, "b": 8.953, "c": 9.704, "beta": 100.85}, "sites": [["Sr", "2a", 0, 0, 0], ["Sb", "4c", 0.0968, 0.6645, 0.2809], ["F", "4c", 0.0723, 0.5156, 0.8521], ["F", "4c", 0.1104, 0.8017, 0.8509], ["F", "4c", 0.1663, 0.1791, 0.8513], ["F", "4c", 0.1815, 0.6529, 0.6251], ["F", "4c", 0.2004, 0.0131, 0.625], ["F", "4c", 0.2334, 0.325, 0.6215]], "relaxed_in": "r²SCAN+rVV10", "starting_structure": "a guess, made by putting other elements into another crystal's structure, and relaxing or resizing it with learned potentials"}, "ground_state": {"method": "r²SCAN+rVV10", "program": "dft", "energy_above_hull_meV_per_atom": 33, "magnetic_order": "none"}, "notes_on_the_results": {"notes": ["By Löwdin's projections, Sb's valence shell holds 0.87 s and 1.45 p electrons, of which the p orbital along the axis of Vzz holds 0.48 electrons, and the two across it 0.49 each on average. These counts move charge from anions to cations, so they compare only between sites with like neighbours, and to about 0.03 electron. In our tests an imbalance of under 0.2 electron followed the gradient poorly. In a few test crystals an s electron was worth about −19 mm/s of shift, and a p electron +1.", "The remaining notes are on the crystal's structure and ground state.", "The crystal's relaxation began in space group P1 with 15 atoms in the primitive cell, and ended within 0.03 Å of the higher symmetry of space group C2.", "The crystal lies 33 meV per atom above another structure of this formula, one built by analogy with a form of AgSb₂F₁₂, in space group P-1."]}, "run_times": {"this_property": ["r²SCAN+rVV10 single point with electric field gradients (15 atoms, 196 k-points): 20 s on 16 vCPUs (AMD EPYC).", "r²SCAN+rVV10 single point (15 atoms, 196 k-points): 21 s on 16 vCPUs (AMD EPYC).", "Together these used 11 vCPU-minutes."]}}